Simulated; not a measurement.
{"formula": "CsNp2O7", "space_group": "Pm", "property": "orbital make-up of the electronic states", "method": {"name": "r²SCAN+U (U = 1 eV on Np), with Löwdin's projections of the states", "program": "dft", "known_error": "We haven't tested it with a U on an f shell, and without a U another choice of orbitals often changes a share by 10 to 60% of itself, and typically moves a centre by 0.1 eV, or by 0.3 for an early metal's d and 0.7 for a metal's p."}, "notes": ["The DFT code projects the states on free atoms' orbitals, made orthogonal by Löwdin's method, and our own script averages over energy, so counts and shares are approximate.", "A shell's centre is the mean energy of the middle 80% of its filled states, over all its element's atoms, and its marks are the means around their 10% and 90% points. Its count includes its share of the bonds, so a formally empty shell has one too.", "What a shell has below the lowest energy that is counted, as in the 2s bands of N, O and F, is left out, so its count can be short.", "Energies are from the valence-band top, and states are counted down to −12 eV, or −17 for Cs 5p. A shell may have gaps between its marks, so its centre is a mean and needn't be a level. Weight in a distant band can pull a mark far out, and the centre too.", "The U lowers the filled states of the shell that it acts on and raises the empty ones, so these figures depend on its size.", "In reality the 5f states of Np are much changed by spin–orbit coupling and by correlation, which are left out, so their figures are only a rough guide.", "The shares of the highest filled and the lowest empty state are means over any states that are degenerate with them. Those within 0.3 eV can differ, since a flatter band nearby can outweigh that state.", "The rest of the states lies in shells that aren't named, such as most elements' outer s, or in no orbital, as between the atoms. Most metals' empty p shells aren't projected on, so their neighbours' counts and shares take in part of that weight.", "The empty d shell of Cs isn't projected on, so the other atoms' shares take in part of that weight.", "The d shell of Np is wide enough to take in part of the neighbours' states, so its weight in the filled states can be too high.", "These states are calculated without spin–orbit coupling, which would split Cs 5p.", "The remaining notes are on the crystal's structure and ground state.", "The ground state's moments on neptunium are the spins alone, without the orbital moments that spin–orbit coupling brings. The real moments on neptunium, and their order, may be quite different, or they may vanish.", "With spin–orbit coupling a gap in r²SCAN+U is usually too narrow, so it needn't be nearer the real one than the gap without.", "r²SCAN+U can choose the wrong magnetic order, or give one to a crystal that really has none.", "With a U, an order of the f orbitals can distort a crystal far more than it really does."], "caution": "The crystal's structure or ground state is in some doubt; see the notes after the results.", "structure": {"cell": {"a": 6.248, "b": 4.2, "c": 7.192, "beta": 112.39}, "sites": [["Cs", "1a", 0, 0, 0], ["Np", "1b", 0.3217, 0.5, 0.6867], ["Np", "1b", 0.6052, 0.5, 0.2996], ["O", "1a", 0.3193, 0, 0.6894], ["O", "1a", 0.6033, 0, 0.3036], ["O", "1b", 0.0074, 0.5, 0.6118], ["O", "1b", 0.3413, 0.5, 0.3747], ["O", "1b", 0.3628, 0.5, 0.9859], ["O", "1b", 0.6297, 0.5, 0.7551], ["O", "1b", 0.8336, 0.5, 0.2059]], "relaxed_in": "r²SCAN+U (U = 1 eV on Np)", "starting_structure": "a calculated one from the Alexandria database"}, "values": {"filled_shells": {"Cs 5p": {"electrons_per_atom": 5.9, "centre_eV": -6.01, "lower_mark_eV": -6.3, "upper_mark_eV": -4.5}, "Np 6d": {"electrons_per_atom": 1.6, "centre_eV": -3.34, "lower_mark_eV": -4.5, "upper_mark_eV": -1.8}, "Np 5f": {"electrons_per_atom": 3.6, "centre_eV": -1.84, "lower_mark_eV": -3.3, "upper_mark_eV": -0.1}, "O 2p": {"electrons_per_atom": 4.4, "centre_eV": -2.32, "lower_mark_eV": -4.0, "upper_mark_eV": -0.5}}, "shares_within_0.3_eV_of_the_valence_band_top_percent": {"O 2p": 52, "Np 5f": 43, "Np 6d": 1, "the rest": 5}, "shares_within_0.3_eV_of_the_conduction_band_bottom_percent": {"Np 5f": 96, "O 2p": 3}, "shares_of_the_highest_filled_state_percent": {"O 2p": 72, "Np 5f": 18, "the rest": 9}, "shares_of_the_lowest_empty_state_percent": {"Np 5f": 94, "O 2p": 5, "Np 6d": 1, "the rest": 1}}, "ground_state": {"method": "r²SCAN+U", "program": "dft", "energy_above_hull_meV_per_atom": 55, "magnetic_order": "antiferromagnetic"}, "notes_on_the_results": {"notes": ["The highest energy at which Cs 5p holds most of the states is −5.69 eV, and the next band begins 0.90 eV above that.", "The remaining notes are on the crystal's structure and ground state.", "The crystal's relaxation began in space group P2/m with 10 atoms in the primitive cell, and didn't keep that symmetry.", "The electrons with a U may settle in several states, and this is the lowest that a search found in this cell."]}, "run_times": {"this_property": ["r²SCAN+U single point with density of states (20 atoms, 4×4×4 k-mesh, 576-point k-mesh for the density of states, spin-polarised): 79 s on 16 vCPUs (AMD EPYC)."]}}